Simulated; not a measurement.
{"formula": "HfZrP2", "space_group": "P-3m1", "property": "electric field gradients and quadrupole couplings", "method": {"name": "r²SCAN", "program": "dft", "known_error": "In our tests on 74 crystals, 83 quadrupole couplings of various elements lay typically 10% from the measured ones, and within 25% four times in five, though small ones can be far off."}, "notes": ["The gradients are for atoms at rest. Vzz is the tensor's principal value of largest size. A coupling is the size of eQVzz/h, for the isotope's tabulated quadrupole moment Q (Stone, IAEA, INDC(NDS)-0833, 2021). A site's number counts its element's sites in the structure's order.", "Spin–orbit coupling is left out, which can move the gradients at and beside Hf. In our tests it moved some heavy elements' by next to nothing, and Bi's in Bi₂Se₃ by over half."], "caution": "Some of these results are doubtful; see the notes after them.", "values": {"sites": {"Hf": {"Vzz_1e21_V_per_m2": -8.43, "asymmetry": 0.0, "Vzz_axis": "along c", "isotope": "177Hf", "quadrupole_coupling_size_MHz": 687, "highest_NQR_line_MHz": 147}, "Zr": {"Vzz_1e21_V_per_m2": -3.07, "asymmetry": 0.0, "isotope": "91Zr", "quadrupole_coupling_size_MHz": 13.0, "highest_NQR_line_MHz": 3.91}, "P1": {"Vzz_1e21_V_per_m2": 0.89, "asymmetry": 0.0}, "P2": {"Vzz_1e21_V_per_m2": 1.08, "asymmetry": 0.0}, "P3": {"Vzz_1e21_V_per_m2": -0.19, "asymmetry": 0.0}}}, "structure": {"cell": {"a": 3.687, "c": 12.459}, "sites": [["Hf", "2d", "1/3", "2/3", 0.1155], ["Zr", "2d", "1/3", "2/3", 0.3832], ["P", "1a", 0, 0, 0], ["P", "1b", 0, 0, 0.5], ["P", "2d", "1/3", "2/3", 0.7538]], "relaxed_in": "r²SCAN", "starting_structure": "a calculated one from the Open Quantum Materials Database"}, "ground_state": {"method": "r²SCAN", "program": "dft", "energy_above_hull_meV_per_atom": 0, "magnetic_order": "none"}, "notes_on_the_results": {"notes": ["At Zr, P1, P2 and P3, a coarser mesh of k-points may change the gradient by up to a quarter, or by 0.04 × 10²¹ V/m² where it is small."]}, "run_times": {"this_property": ["r²SCAN single point with electric field gradients, 2 runs (8 atoms): 11 s (1,445 k-points) and 14 s (3,388 k-points) on 16 vCPUs (Intel Xeon)."]}}